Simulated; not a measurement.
{"formula": "LaCu7Zn5", "space_group": "Imm2", "property": "electric field gradients and quadrupole couplings", "method": {"name": "r²SCAN", "program": "dft", "known_error": "In our tests on 74 crystals, 83 quadrupole couplings of various elements lay typically 10% from the measured ones, and within 25% four times in five, though small ones can be far off."}, "notes": ["The gradients are for atoms at rest. Vzz is the tensor's principal value of largest size. A coupling is the size of eQVzz/h, for the isotope's tabulated quadrupole moment Q (Stone, IAEA, INDC(NDS)-0833, 2021). A site's number counts its element's sites in the structure's order."], "caution": "Some of these results are doubtful; see the notes after them.", "values": {"sites": {"La": {"Vzz_1e21_V_per_m2": 6.68, "asymmetry": 0.19, "isotope": "139La", "quadrupole_coupling_size_MHz": 33.3, "highest_NQR_line_MHz": 7.1}, "Cu1": {"Vzz_1e21_V_per_m2": -1.73, "asymmetry": 0.36, "Vzz_axis": "along b", "isotope": "63Cu", "quadrupole_coupling_size_MHz": 9.21, "highest_NQR_line_MHz": 4.71}, "Cu2": {"Vzz_1e21_V_per_m2": -1.97, "asymmetry": 0.81, "Vzz_axis": "along b", "isotope": "63Cu", "quadrupole_coupling_size_MHz": 10.5, "highest_NQR_line_MHz": 5.78}, "Cu3": {"Vzz_1e21_V_per_m2": -2.15, "asymmetry": 0.25, "Vzz_axis": "along b", "isotope": "63Cu", "quadrupole_coupling_size_MHz": 11.5, "highest_NQR_line_MHz": 5.79}, "Cu4": {"Vzz_1e21_V_per_m2": -1.52, "asymmetry": 0.04, "Vzz_axis": "at 29° to its shortest bond (to Zn)", "isotope": "63Cu", "quadrupole_coupling_size_MHz": 8.07, "highest_NQR_line_MHz": 4.03}, "Cu5": {"Vzz_1e21_V_per_m2": -1.08, "asymmetry": 0.03, "Vzz_axis": "at 77° to its shortest bond (to Cu)", "isotope": "63Cu", "quadrupole_coupling_size_MHz": 5.76, "highest_NQR_line_MHz": 2.88}, "Zn1": {"Vzz_1e21_V_per_m2": -1.7, "asymmetry": 0.33, "isotope": "67Zn", "quadrupole_coupling_size_MHz": 5.02, "highest_NQR_line_MHz": 1.47}, "Zn2": {"Vzz_1e21_V_per_m2": 1.31, "asymmetry": 0.97, "isotope": "67Zn", "quadrupole_coupling_size_MHz": 3.86, "highest_NQR_line_MHz": 1.03}}}, "structure": {"cell": {"a": 4.833, "b": 8.809, "c": 8.752}, "sites": [["La", "2a", 0, 0, 0], ["Cu", "2a", 0, 0, 0.3561], ["Cu", "2a", 0, 0, 0.6375], ["Cu", "2b", 0, 0.5, 0.7314], ["Cu", "4d", 0, 0.2613, 0.4937], ["Cu", "4d", 0, 0.3587, 0.992], ["Zn", "2b", 0, 0.5, 0.2561], ["Zn", "8e", 0.2487, 0.2528, 0.744]], "relaxed_in": "r²SCAN", "starting_structure": "a calculated one from the Alexandria database"}, "ground_state": {"method": "r²SCAN", "program": "dft", "energy_above_hull_meV_per_atom": 69, "magnetic_order": "none"}, "notes_on_the_results": {"notes": ["By Löwdin's projections, Cu1's d orbitals hold 9.80 electrons, and dxy + dx²−y² − (dxz + dyz)/2 − dz² is 0.00, with z along the axis of Vzz; Cu2's d orbitals hold 9.80 electrons, and dxy + dx²−y² − (dxz + dyz)/2 − dz² is −0.01, with z along the axis of Vzz; Cu3's d orbitals hold 9.79 electrons, and dxy + dx²−y² − (dxz + dyz)/2 − dz² is 0.00, with z along the axis of Vzz. These counts move charge from anions to cations, so they compare only between sites with like neighbours, and to about 0.03 electron. A positive imbalance makes Vzz more positive, but uneven p orbitals, which aren't counted, often outweigh it.", "At La, Zn1 and Zn2, a coarser mesh of k-points may change the gradient by up to a quarter, or by 0.04 × 10²¹ V/m² where it is small.", "Where the asymmetry is near 1, Vzz's sign and axis say little."]}, "run_times": {"this_property": ["r²SCAN single point with electric field gradients, 2 runs (13 atoms): 23 s (500 k-points) and 1.8 min (1,215 k-points) on 16 vCPUs.", "r²SCAN single point (13 atoms, 500 k-points): 60 s on 16 vCPUs (Intel Xeon).", "Together these used 51 vCPU-minutes."]}}